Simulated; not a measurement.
{"formula": "Li3TbHo2Se6", "space_group": "C2/m", "property": "refractive index and optical absorption", "method": {"name": "r²SCAN by independent particles, moved to HSE06's gap, without excitons, local fields, phonons or spin–orbit coupling", "program": "our DFT code", "known_error": "We have no test with 4f electrons held in the core, and in our tests on 54 other crystals with direct gaps over 1.2 eV, it missed the refractive index measured below the gap by 3% on average."}, "notes": ["The 4f electrons of Tb and Ho are held in the core, so every transition from or to them is missing, and the real crystal can absorb light below these onsets.", "The onsets share the error of HSE06's gap. In our tests on six semiconductors with 4f electrons in the core, HSE06's gap was narrower than the measured one, mostly an edge of absorption, by 0.35 eV on average and by up to 0.6.", "Coordinates of k are in the reciprocal axes of the conventional cell.", "The remaining notes are on the crystal's structure and ground state.", "Tb and Ho are calculated as trivalent, with their 4f electrons held in the core, so those moments and levels are left out. Their PAW files are pslibrary's, regenerated with an added f projector that was set by agreement with VASP.", "The gap in r²SCAN is typically 20 to 30% too narrow, by our tests."], "caution": "Some of these results are doubtful; see the notes after them.", "structure": {"cell": {"a": 7.011, "b": 12.145, "c": 6.895, "beta": 109.82}, "sites": [["Li", "2a", 0, 0, 0], ["Li", "4g", 0, 0.3328, 0], ["Tb", "2d", 0, 0.5, 0.5], ["Ho", "4h", 0, 0.1666, 0.5], ["Se", "4i", 0.2481, 0, 0.7513], ["Se", "8j", 0.2485, 0.1679, 0.2492]], "relaxed_in": "r²SCAN", "starting_structure": "a calculated one from the Alexandria database"}, "values": {"refractive_index_at_long_wavelengths": 2.47, "electronic_permittivity": 6.1, "refractive_index_at_589_nm": 2.64, "refractive_index_at_589_nm_by_polarisation": {"perpendicular to the ab plane": 2.54, "along a": 2.69, "along b": 2.69}, "birefringence_at_long_wavelengths": 0.109, "birefringence_at_589_nm": 0.15, "abbe_number": null, "onset_of_direct_absorption_at_1_per_μm_eV": 3.51, "onset_above_band_gap_eV": 1.16, "onset_of_direct_absorption_at_10_per_μm_eV": 3.57, "direct_absorption_at_589_nm_per_μm": 0, "efficiency_of_an_ideal_solar_cell_0.5_μm_thick_by_direct_absorption_percent": 0.8}, "ground_state": {"method": "r²SCAN", "program": "our DFT code", "energy_above_hull_meV_per_atom": 0, "magnetic_order_without_4f_moments": "none"}, "notes_on_the_results": {"notes": ["Every transition is moved up by 0.43 eV, which makes the least direct gap 2.96 eV, as in HSE06. The band gap in HSE06 is 2.36 eV, and without phonons nothing is absorbed between the two.", "The transition across r²SCAN's least direct gap, at a point near k = (0.01, 0.75, 0), is forbidden or nearly so: its Kane energy 2|p|²/m is under 0.01 eV. The first transition at that point whose mean Kane energy is 1 eV or more lies 0.67 eV higher.", "Direct absorption that is under 1 per μm, but can still matter in a thick piece, begins at the least direct gap of 2.96 eV.", "The polarisations' onsets lie close together: their spread, from where one reaches 1 per μm to where all do, is 0.02 eV.", "Up to 10 eV, the mean ε₂, smoothed by 0.1 eV, has peaks of 12 at 4.0 eV and 11 at 7.0 eV.", "The mean index rises by 0.1506 from 656 to 486 nm, for an Abbe number of 10.9, which doesn't count, since with phonons the crystal would absorb some of that light across its indirect gap.", "Sunlight (AM1.5G) offers 8.1 mA/cm² above the band gap of 2.36 eV, of which a film 500 nm thick on a mirror, with no reflection at its front, absorbs 0.4 by direct transitions. With only the radiative loss of a perfect absorber with that gap, a film's efficiency would be 0.8%. With so indirect a gap a real film also absorbs with a phonon's help, as silicon does, and could be far more efficient."]}, "run_times": {"this_property": ["Our DFT code, HSE06 single point with band energies (12 atoms, 36 k-points, bands at 3 k-points): 3.9 min on 16 vCPUs (Intel Xeon).", "Our DFT code, r²SCAN single point with independent-particle optics (12 atoms, 4×4×4 k-mesh, 136 bands, k·p interpolation between the k-points): 2.3 min on 4 vCPUs (Intel Xeon).", "Our DFT code, r²SCAN single point with independent-particle optics (12 atoms, 4×4×4 k-mesh, 1 k-point for the optics, 39 empty bands): 37 s on 4 vCPUs (Intel Xeon).", "Together these used 73 vCPU-minutes."]}}